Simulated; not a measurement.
{"formula": "NaFeCr2O8", "space_group": "C2/m", "property": "refractive index and optical absorption", "method": {"name": "r²SCAN+U by independent particles, moved to HSE06's gap, without excitons, local fields, phonons or spin–orbit coupling", "program": "dft", "known_error": "We have no test on magnets, and in our tests on 54 other crystals with direct gaps over 1.2 eV, it missed the refractive index measured below the gap by 3% on average."}, "notes": ["In a magnet one shift for all transitions is crude, and those within an ion's own shell, which colour many such crystals, are missing.", "The onsets share the error of HSE06's gap. In our tests on 44 magnetic insulators of 3d metals, HSE06 missed the measured gap, mostly an edge of absorption, by 0.7 eV on average, and was usually too wide.", "The remaining notes are on the crystal's structure and ground state.", "In our tests on oxides, the gap in r²SCAN with a U missed measured ones by 0.5 eV on average, and was about as often too wide as too narrow.", "r²SCAN+U can choose the wrong magnetic order, or give one to a crystal that really has none."], "structure": {"cell": {"a": 8.524, "b": 5.512, "c": 6.829, "beta": 90.19}, "sites": [["Na", "2a", 0, 0, 0], ["Fe", "2c", 0, 0, 0.5], ["Cr", "4i", 0.3609, 0, 0.729], ["O", "4i", 0.2296, 0, 0.5538], ["O", "4i", 0.2781, 0, 0.9368], ["O", "8j", 0.0286, 0.2501, 0.2907]], "relaxed_in": "r²SCAN+U (U = 2.5 eV on Fe and 1 eV on Cr)", "starting_structure": "a calculated one from the Materials Project"}, "values": {"refractive_index_at_long_wavelengths": 2.17, "electronic_permittivity": 4.69, "refractive_index_at_589_nm": 2.3, "refractive_index_at_589_nm_by_polarisation": {"at 40° from c": 2.26, "at 40° from a": 2.3, "along b": 2.36}, "birefringence_at_long_wavelengths": 0.066, "birefringence_at_589_nm": 0.1, "abbe_number": 10, "onset_of_direct_absorption_at_1_per_μm_eV": 3.32, "onset_above_band_gap_eV": 0.22, "onset_of_direct_absorption_at_10_per_μm_eV": 3.41, "direct_absorption_at_589_nm_per_μm": 0, "efficiency_of_an_ideal_solar_cell_0.5_μm_thick_by_direct_absorption_percent": 2.3}, "ground_state": {"method": "r²SCAN+U", "program": "dft", "energy_above_hull_meV_per_atom": 0, "magnetic_order": "antiferromagnetic"}, "notes_on_the_results": {"notes": ["Every transition is moved up by 0.92 eV, which makes the least direct gap 3.10 eV, as in HSE06. That is also its band gap.", "The transition across r²SCAN+U's least direct gap is forbidden or nearly so: its Kane energy 2|p|²/m is under 0.01 eV. No transition at that point up to 3.0 eV higher has a mean Kane energy of 1 eV.", "Some polarisation reaches 1 per μm at 3.21 eV, and at 3.41 eV all of them do, a spread of 0.21 eV. The first polarisation lies along b and the last nearly perpendicular to the ab plane, 90° apart. In between, the strongest absorption falls back to 1.1 per μm, at 3.27 eV.", "Up to 10 eV, the mean ε₂, smoothed by 0.1 eV, has peaks of 5.8 at 4.3 eV and 5.6 at 6.7 eV.", "Sunlight (AM1.5G) offers 1.3 mA/cm² above the band gap of 3.10 eV, of which a film 500 nm thick on a mirror, with no reflection at its front, absorbs 0.9. With only the radiative loss of a perfect absorber with that gap, a film's efficiency would be 2.3%."]}, "run_times": {"this_property": ["HSE06 single point with band energies (24 atoms, 24 k-points, bands at 5 k-points, spin-polarised): 23 s on 16 vCPUs (AMD EPYC).", "r²SCAN+U single point with independent-particle optics (24 atoms, 120 k-points, 60-point k-mesh for the optics, 201 bands, k·p interpolation between the k-points, spin-polarised): 58 s on 16 vCPUs (Intel Xeon).", "r²SCAN+U single point with independent-particle optics (24 atoms, 120 k-points, 1 k-point for the optics, 64 empty bands, spin-polarised): 33 s on 16 vCPUs (AMD EPYC).", "Together these used 30 vCPU-minutes."]}}